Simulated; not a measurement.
{"compound": "Ga(C6H14NS)2Cl", "formula": "C12H28ClGaN2S2", "g_per_mol": 369.7, "ligands_with_charges_guessed_from_their_bond_lengths": {"C6H14NS": "CN(C)CC(C)(C)[S-], bound by 1 N and 1 S in the start", "Cl": "[Cl-], bound by 1 Cl in the start"}, "crystal": "This packing is hypothetical. The start is the measured structure of In(C6H14NS)2Cl (at 100 K, Park et al., 2020, doi:10.1016/j.ica.2020.119504; COD 1565223), with its In replaced by Ga. A real crystal of the compound, if there is one, may pack or join in another way, which would probably make it less volatile. As it's used here, it's in P2_12_12_1 and is made of molecules, with 4 C12H28ClGaN2S2 in a primitive cell.", "method": "Plane-wave PAW DFT in VASP 6.6.1, at 520 eV, without spin–orbit coupling. rev-vdW-DF2 relaxed the crystal, with its cell and in its starting symmetry unless a mode at Γ proved clearly unstable, and the free molecule. r²SCAN-D4, r²SCAN+rVV10 and, in all but the dearest crystals, PBE0-D4 are single points on those structures. The compound is taken to stay this crystal and to evaporate whole: melting, other crystal forms, the loss of a ligand and decomposition weren't calculated, so a value doesn't show that it can be sublimed. Each molecule is in a cube that keeps it over 9 Å from its images, with a dipole correction. The crystal's k-mesh is 2×2×1 for its energies, in a primitive cell of 10.5×11.0×15.0 Å, and repeats over at least 10.5 Å for its relaxation. PBE0's exact exchange is cut off at 7 Å in both phases. No larger or smaller molecule was tried in the vapour. Its vibrations weren't calculated, so it has no vapour pressure, and the crystal's stability is untested.", "known_errors": ["In a check against measurements, rev-vdW-DF2 met our marks for enthalpies and temperatures, but missed our mark for changes between like compounds. They're mostly halides, carbonyls, cyclopentadienyls and β-diketonates, with no amide or alkoxide. Some vibrations, single points and gases' shapes were redone after its first scores.", "On 69 measured crystals the enthalpy's mean error was 13% in rev-vdW-DF2, 13% in r²SCAN-D4, 19% in r²SCAN+rVV10 and 11% in PBE0-D4, with biases of +8%, +3%, +17% and +3%. Part of that is the measurements', as two of one compound differ by 13% on average, in the 39 that have several. In rev-vdW-DF2 the change between 92 like pairs was off by 14 kJ/mol (81% of its mean size), with the right sign in 40 of the 53 changes of 10 kJ/mol or more.", "On 29, the kelvins at which a measured pressure is reached were off by 8%, 12%, 8% and 12%, in that order of methods, and the pressures by a mean 1.0, 1.6, 1.0 and 1.7 powers of ten. For the 16 metal-organics, hypothetical packings included, log10 of the calculated pressure over the measured one averaged +1.2, +1.9, +0.1 and +2.4, and 9 M(acac)3's entropies of sublimation were 12 to 20% too high, which r²SCAN+rVV10's high enthalpies offset.", "Hypothetical packings were off by 24% in 25 enthalpies and 15% in 6 temperatures, in rev-vdW-DF2. The worst temperature, ZrBr4's, was off by -44%.", "A second DFT program, our DFT code, repeated 44 early crystals' static energies on the same structures. It differed by a mean 1.5% in r²SCAN+rVV10, but was always lower in rev-vdW-DF2: by 4 to 7% for compounds with carbon, and by up to 18% for halides.", "In small crystals, 680 eV (six tested) or finer grids (five) moved the static energies by 0.6% at most. Another 3 Å on the least vacuum and the mesh's least repeat (eleven) moved them by up to 0.3%, or 2% in SbI3. A larger cell for the vibrations moved six crystals' entropies by up to 1.6%, and their lowest optical modes by up to 7%, but in 39 whose first cell had forces of over 0.04 eV/Å it moved the entropy by up to 6%, and in 17 of those a low mode by 10 to 58%. ", "For a random 30 early molecules of over 35 atoms, a longer search of the gas's shapes, from another seed, gained at most 0.6 kJ/mol (0.3% of the static energy). "], "spin": {"net_unpaired_electrons": "0", "about": "No other spin of the crystal's own molecule was calculated."}, "sublimation": [{"change": "Ga(C6H14NS)2Cl, crystal → Ga(C6H14NS)2Cl, gas", "static_energy_kJ_per_mol": {"rev-vdW-DF2": 128.8, "r²SCAN-D4": 115.0, "r²SCAN+rVV10": 130.2, "PBE0-D4": 112.3, "range": "17.9 kJ/mol, 15% of their mean size"}, "enthalpy_at_298_K_kJ_per_mol_guessed_as_2RT_less": {"rev-vdW-DF2": 123.8, "r²SCAN-D4": 110.0, "r²SCAN+rVV10": 125.3, "PBE0-D4": 107.3, "range": "18.0 kJ/mol, 15% of their mean size"}}], "parts_of_the_first_static_energy_kJ_per_mol": {"parting_the_rigid_molecules_in_rev-vdW-DF2": 134.3, "their_relaxing_in_the_gas_in_rev-vdW-DF2": -5.5, "the_D4_term_of_r²SCAN-D4": 73.0, "the_D4_term_of_PBE0-D4": 114.3}, "in_rev-vdW-DF2": {"mean_bonds_Å": {"relaxed_crystal": {"Ga–Cl": 2.272, "Ga–S": 2.272, "Ga–N": 2.384}, "gas": {"Ga–Cl": 2.246, "Ga–S": 2.263, "Ga–N": 2.411}}, "crystal": {"density_g_per_cm3": 1.418, "short_contacts_between_molecules_Å": {"H···H": 2.17, "C···H": 2.79, "Cl···H": 2.91, "Ga···C": 4.26}, "space_group": "P2_12_12_1", "hall_symbol": "P 2ac 2ab", "cell_Å_and_degrees": [10.475, 10.988, 15.043, 90.0, 90.0, 90.0], "fractional_sites": "Ga 0.1699 0.2799 0.7690; Cl 0.2476 0.4657 0.8073; S 0.1067 0.2731 0.6248; S 0.1802 0.1415 0.8813; N 0.3713 0.2055 0.7128; N 0.9596 0.3168 0.8168; C 0.2437 0.2262 0.4744; C 0.3147 0.4065 0.5620; C 0.0007 0.0867 0.0065; C 0.0838 0.2999 0.0098; C 0.2635 0.2761 0.5687; C 0.0438 0.1944 0.9493; C 0.4778 0.2900 0.7309; C 0.4054 0.0869 0.7527; C 0.9422 0.4432 0.8486; C 0.8666 0.2975 0.7441; C 0.3530 0.1869 0.6161; C 0.9328 0.2260 0.8873; H 0.3366 0.2232 0.4400; H 0.1798 0.2864 0.4364; H 0.2030 0.1336 0.4753; H 0.4123 0.4058 0.5338; H 0.3158 0.4535 0.6265; H 0.2536 0.4594 0.5168; H 0.9170 0.1125 0.0471; H 0.9754 0.0071 0.9655; H 0.0779 0.0599 0.0523; H 0.9987 0.3413 0.0410; H 0.1464 0.2661 0.0632; H 0.1368 0.3705 0.9737; H 0.5688 0.2499 0.7072; H 0.4841 0.3064 0.8028; H 0.4620 0.3771 0.6975; H 0.4919 0.0497 0.7203; H 0.3258 0.0225 0.7451; H 0.4250 0.0990 0.8240; H 0.8444 0.4544 0.8756; H 0.9548 0.5061 0.7925; H 0.0113 0.4670 0.9001; H 0.7680 0.3045 0.7705; H 0.8789 0.2065 0.7151; H 0.8800 0.3678 0.6930; H 0.3115 0.0956 0.6075; H 0.4474 0.1869 0.5823; H 0.9029 0.1412 0.8539; H 0.8516 0.2587 0.9282"}, "gas": {"Ga(C6H14NS)2Cl": {"search": "The learned potential OrbMol-v2 relaxed 16 shaken starts, with any groups turned, and no other isomer tried. DFT relaxed the shape that it has in the crystal's start, and the potential's lowest. They ended within 0.3 kJ/mol.", "ligand_atoms_at_bonding_distance": "Ga has 1 Cl and 2 N and 2 S", "dipole_D": 1.25, "structure_Å": "Ga -0.029 -0.008 0.061; Cl -0.985 -0.283 2.075; S -0.022 -1.864 -1.235; S 0.762 2.076 -0.325; N -2.107 0.489 -1.056; N 2.201 -0.462 0.859; C -1.994 -2.956 -2.752; C -2.556 -2.615 -0.340; C 3.064 3.263 0.497; C 1.618 2.345 2.317; C -1.835 -2.012 -1.552; C 2.146 2.102 0.898; C -3.215 0.682 -0.099; C -1.960 1.731 -1.843; C 2.197 -0.975 2.244; C 2.837 -1.479 -0.004; C -2.367 -0.638 -1.983; C 2.957 0.807 0.741; H -3.063 -3.077 -2.999; H -1.585 -3.949 -2.516; H -1.469 -2.569 -3.639; H -3.644 -2.660 -0.525; H -2.371 -2.048 0.581; H -2.195 -3.640 -0.171; H 3.922 3.324 1.189; H 3.447 3.137 -0.527; H 2.520 4.217 0.546; H 2.448 2.316 3.045; H 1.151 3.340 2.369; H 0.855 1.613 2.612; H -4.141 0.962 -0.641; H -2.949 1.482 0.604; H -3.392 -0.230 0.477; H -2.866 1.914 -2.453; H -1.089 1.650 -2.507; H -1.809 2.579 -1.163; H 3.230 -1.224 2.559; H 1.574 -1.877 2.292; H 1.776 -0.234 2.929; H 3.899 -1.617 0.277; H 2.780 -1.165 -1.055; H 2.310 -2.435 0.108; H -1.876 -0.393 -2.937; H -3.459 -0.707 -2.176; H 3.397 0.830 -0.267; H 3.793 0.803 1.472"}}}, "run_times": ["r²SCAN single point on a molecule, to choose its spin, in VASP (46 atoms): 73 s on 16 vCPUs (AMD EPYC).", "rev-vdW-DF2 relaxation of a crystal and its cell in VASP (184 atoms): 734 s on 16 vCPUs (AMD EPYC).", "single points on a crystal, up to r²SCAN+rVV10, in VASP (184 atoms): 635 s on 16 vCPUs (AMD EPYC).", "single points on a crystal, up to PBE0, in VASP (184 atoms): 2,895 s on 16 vCPUs (AMD EPYC).", "rev-vdW-DF2 single point on a molecule in its crystal's shape, in VASP (46 atoms): 121 s on 16 vCPUs (AMD EPYC).", "a search of a molecule's shapes, with the learned potential OrbMol-v2 (46 atoms): 63 s on 8 vCPUs (AMD EPYC).", "rev-vdW-DF2 relaxation of a molecule in VASP, 2 runs (46 atoms): 422 to 643 s each on 16 vCPUs (AMD EPYC).", "single points on a molecule, up to r²SCAN+rVV10, in VASP (46 atoms): 528 s on 16 vCPUs (AMD EPYC).", "single points on a molecule, up to PBE0, in VASP (46 atoms): 478 s on 16 vCPUs (Intel Xeon)."]}